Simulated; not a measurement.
{"formula": "HfZrFe2", "space_group": "Fm-3m", "property": "plasma frequency and Fermi velocity", "method": {"name": "r²SCAN", "program": "The DFT code and BoltzTraP2 26.3.1", "known_error": "In our tests on 28 metals, its plasma frequencies missed the measured ones by 13% in the median and were mostly too high, most of all in the magnets Fe and FeSn, at 1.7 and 2.6 times the measured."}, "notes": ["BoltzTraP2 interpolated the bands from 396 irreducible k-points. The sums over the Fermi surface are at 300 K, without spin–orbit coupling, averaged over magnetic domains. The plasma frequency is Drude's, unscreened. All electrons are taken to have one mean free path λ, which isn't calculated. Correlations that make electrons heavier are left out.", "These are the figures of the magnetic order that is given, and can change much with that order.", "The remaining notes are on the crystal's structure and ground state.", "r²SCAN puts the magnetic metals Cr, Fe and Co too low in energy beside many of their compounds, so one that has been made can seem unstable, most of all where that element is among its competing phases.", "r²SCAN can give a metal moments that are too large, or that the real one lacks, and can choose the wrong order."], "caution": "The crystal's structure or ground state is in some doubt; see the notes after the results.", "values": {"plasma_frequency_eV": 4.01, "rms_fermi_velocity_1e5_m_per_s": 5.27, "resistivity_times_mean_free_path_1e-16_ohm_m2": 16.9}, "structure": {"cell": {"a": 6.319}, "sites": [["Hf", "4a", 0, 0, 0], ["Zr", "4b", 0.5, 0.5, 0.5], ["Fe", "8c", 0.25, 0.25, 0.25]], "relaxed_in": "r²SCAN", "starting_structure": "a calculated one from the Materials Project"}, "ground_state": {"method": "r²SCAN", "program": "dft", "energy_above_hull_meV_per_atom": 117, "magnetic_order": "antiferromagnetic"}, "notes_on_the_results": {"notes": ["On their own k-mesh, these sums have 0.35 states per eV and atom at the Fermi level.", "The remaining notes are on the crystal's structure and ground state.", "In its magnetic order, a distortion strains the crystal by up to 1.0%, which is averaged out in the structure that is given."]}, "run_times": {"this_property": ["r²SCAN single point with band energies, 5 runs (8 atoms, 720 k-points, spin-polarised): from 17 s (bands at 72 k-points) to 34 s (bands at 320 k-points) on 16 vCPUs (AMD EPYC), summing to 2.2 min.", "BoltzTraP2, band interpolation and Boltzmann transport, 3 runs (8 atoms): from 8 s (18 bands, 396 irreducible k-points) to 10 s (18 bands, 168 irreducible k-points) on 4 vCPUs (Intel Xeon), summing to 28 s.", "Together these used 37 vCPU-minutes."]}}